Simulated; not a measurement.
{"material": "amorphous Hf₇₂Al₁₇Zr₁₁ oxide", "family": "amorphous high-κ oxides", "design": {"base": "Hf", "second": "Zr", "second_percent": 11, "third": "Al", "third_percent": 17, "fourth": null, "fourth_percent": 0, "nitrogen": 0}, "nominal_atomic_percent": {"Al": 5.83, "Hf": 24.7, "O": 65.69, "Zr": 3.77}, "method": "One cell of this glass, which learned potentials quenched from the melt and DFT then relaxed. One cell's values scatter about the glass's. Springs kept the hot anions from pairing. So fast a quench leaves more disorder than a real glass has, and the composition may really crystallise or unmix. VASP then calculated the cells in r²SCAN+rVV10 at one k-point, without spin. A cell counts as relaxed if no force is over 0.15 eV/Å. A learned potential proposes how the ions follow a strain or a field, and directions in which it slides are pinned. That can leave one cell's modulus a fifth too high. The moduli are Voigt's averages, an upper bound. Neighbours are counted within 1.32 times the cation's usual distance to its three nearest anions, and their means are over the cations. The mean bond length averages each kind of bond's median. The formation energy is from the elements' crystals and molecules, whose runs had their own cutoff and k-meshes, with no correction. The electrons' responses are plain r²SCAN's. The spectrum is of independent electrons on a finer mesh, with the empty bands raised by HSE06's shift. Tauc's line is fitted where α is 30,000 to 200,000 per cm, and no gap is given where it ends well below the cells' lowest transitions. The index is at 633 nm, from ε∞ in a finite field, with that spectrum's dispersion.", "check_against_measurements": {"summary": "Against measurements on dense films and bulk glasses of oxides and oxynitrides, this method's mean error, and its root-mean-square error in a change, were: density 1% low and 5% (45 cases); Young's modulus 18% low and 21% (29 cases); index 1% high and 3% (34 cases); dielectric constant κ 3% low and 37% (76 cases); Tauc gap 13% low and 23% (31 cases, and 1 with no value). Over amorphous materials of all sorts, they were 1% high and 2% for 50 bond lengths, and 1% high and 13% for 53 coordination numbers. No formation energy or thermal conductivity was compared.", "properties": {"density": {"bar": "met", "least_change_taken_as_resolved": "12%"}, "Young's modulus": {"bar": "missed, with an error in a change of 21% (23% among films), against a bar of 11% and 64% for predicting no change", "least_change_taken_as_resolved": "26%"}, "refractive index": {"bar": "missed, with an error in a change of 4.1% among films, against a bar of 3.5% and 19% for predicting no change", "least_change_taken_as_resolved": "7%"}, "dielectric constant κ": {"bar": "missed, with an error in a change of 37% (45% among films), against a bar of 15% and 90% for predicting no change", "least_change_taken_as_resolved": "57%"}, "Tauc gap": {"bar": "missed, with an error in a change of 23%, against a bar of 9% and 39% for predicting no change", "least_change_taken_as_resolved": "26%"}, "mean bond length": {"bar": "missed, with an error in a change of 2.7% among films, against a bar of 2% and 22% for predicting no change", "least_change_taken_as_resolved": "4%"}, "mean coordination number": {"bar": "missed, with an error in a change of 13% (15% among films), against a bar of 10% and 69% for predicting no change", "least_change_taken_as_resolved": "17%"}}}, "atoms_in_the_cell": {"Al": 6, "Hf": 25, "O": 67, "Zr": 4}, "density_g_per_cm3": 8.441, "youngs_modulus_gpa": 171.256, "mean_coordination": 6.286, "mean_bond_length_angstrom": 2.077, "formation_energy_ev_per_atom": -3.653, "static_dielectric_constant": 20.446, "refractive_index": 2.08, "tauc_gap_ev": 5.531, "bulk_modulus_gpa": 153.896, "shear_modulus_gpa": 65.14, "electronic_dielectric_constant": 4.204, "hse06_gap_between_levels_at_gamma_ev": 5.496, "failures": [], "structure_from_the_learned_potential": {"cubic_cell_side_angstrom": 10.622, "positions_angstrom": {"Al": [[0.044, 4.74, 5.382], [5.798, 3.004, 8.101], [5.99, 5.785, 8.057], [1.832, 1.147, 10.233], [0.939, 5.065, 8.168], [2.207, 2.428, 3.631]], "Hf": [[5.215, 3.148, 4.66], [3.456, 10.04, 2.071], [10.566, 7.802, 9.828], [7.909, 9.618, 0.319], [1.429, 7.521, 4.183], [7.303, 8.433, 7.932], [2.036, 9.465, 7.183], [9.081, 8.817, 5.117], [8.694, 4.982, 8.267], [5.98, 8.061, 2.557], [4.457, 2.31, 1.112], [10.341, 1.582, 5.211], [8.419, 3.852, 3.039], [4.881, 8.81, 5.561], [9.164, 2.227, 0.333], [7.267, 6.137, 5.121], [9.319, 6.997, 2.096], [3.366, 4.369, 9.469], [4.78, 10.616, 8.857], [2.732, 1.937, 7.023], [3.252, 5.774, 6.435], [9.744, 0.249, 8.374], [7.709, 0.676, 3.217], [0.938, 4.812, 1.148], [3.475, 7.53, 10.162]], "O": [[5.725, 7.245, 6.999], [0.546, 6.159, 2.74], [6.762, 9.967, 1.986], [4.102, 4.922, 4.845], [0.975, 1.149, 3.557], [8.382, 7.397, 6.344], [10.174, 6.168, 0.417], [3.124, 6.931, 3.405], [8.876, 8.884, 9.236], [7.277, 5.094, 6.816], [10.222, 4.35, 7.052], [2.208, 3.933, 7.365], [1.988, 9.25, 3.154], [4.676, 9.437, 3.627], [5.673, 7.27, 4.467], [1.35, 5.916, 5.586], [8.657, 2.29, 4.314], [1.676, 7.996, 0.056], [4.38, 8.476, 1.108], [3.601, 10.597, 6.485], [10.308, 6.344, 8.454], [0.588, 8.772, 5.778], [4.985, 6.241, 9.607], [6.325, 9.35, 9.549], [0.958, 0.846, 6.763], [10.149, 3.403, 1.743], [2.748, 2.612, 0.116], [7.545, 2.407, 1.797], [7.29, 9.885, 4.791], [6.315, 1.268, 8.293], [3.452, 1.37, 2.625], [4.577, 0.484, 0.246], [1.698, 0.046, 0.995], [9.541, 10.611, 4.148], [9.019, 3.729, 9.735], [10.265, 8.344, 3.446], [3.595, 8.854, 8.639], [6.703, 4.247, 9.012], [9.232, 5.241, 4.454], [8.561, 9.837, 6.971], [3.299, 2.366, 5.12], [8.356, 0.703, 9.797], [0.75, 3.24, 4.819], [7.379, 7.643, 0.964], [9.009, 1.575, 6.887], [9.769, 8.714, 0.997], [4.134, 2.47, 8.477], [8.057, 5.295, 1.687], [2.498, 6.169, 8.43], [5.947, 9.797, 7.015], [0.155, 1.455, 9.798], [7.943, 7.547, 3.612], [0.567, 9.402, 8.55], [2.211, 3.899, 2.604], [5.011, 3.969, 0.136], [2.602, 0.569, 8.739], [9.175, 0.447, 1.616], [2.912, 5.595, 0.659], [6.158, 2.758, 6.402], [6.166, 1.388, 4.321], [4.617, 4.742, 7.598], [6.79, 4.432, 4.131], [7.467, 6.565, 9.014], [4.89, 3.484, 2.704], [5.464, 6.169, 1.85], [3.105, 7.89, 6.017], [1.245, 4.355, 9.767]], "Zr": [[3.788, 5.291, 2.647], [6.574, 5.564, 0.243], [7.087, 0.877, 6.336], [0.261, 10.165, 2.446]]}}, "structure_relaxed_by_dft": {"cubic_cell_side_angstrom": 10.604, "positions_angstrom": {"Al": [[0.057, 4.742, 5.364], [5.777, 3.018, 8.074], [5.983, 5.775, 8.049], [1.825, 1.149, 10.223], [0.947, 5.064, 8.144], [2.197, 2.417, 3.619]], "Hf": [[5.198, 3.133, 4.647], [3.451, 10.018, 2.056], [10.543, 7.792, 9.82], [7.884, 9.6, 0.309], [1.445, 7.515, 4.177], [7.283, 8.422, 7.92], [2.03, 9.459, 7.175], [9.07, 8.795, 5.121], [8.685, 4.973, 8.248], [5.963, 8.039, 2.553], [4.473, 2.298, 1.115], [10.322, 1.573, 5.192], [8.41, 3.828, 3.038], [4.874, 8.816, 5.544], [9.137, 2.216, 0.329], [7.244, 6.117, 5.094], [9.312, 6.973, 2.103], [3.366, 4.353, 9.472], [4.767, 0.019, 8.822], [2.714, 1.939, 7.011], [3.273, 5.781, 6.442], [9.738, 0.251, 8.357], [7.683, 0.654, 3.213], [0.93, 4.791, 1.134], [3.47, 7.513, 10.126]], "O": [[5.672, 7.227, 7.003], [0.569, 6.144, 2.725], [6.741, 9.941, 1.976], [4.114, 4.921, 4.859], [0.964, 1.145, 3.548], [8.338, 7.386, 6.335], [10.152, 6.146, 0.416], [3.147, 6.939, 3.4], [8.858, 8.865, 9.216], [7.259, 5.095, 6.801], [10.211, 4.347, 7.031], [2.219, 3.941, 7.349], [1.981, 9.243, 3.159], [4.668, 9.427, 3.61], [5.66, 7.269, 4.47], [1.368, 5.91, 5.584], [8.627, 2.265, 4.321], [1.676, 7.987, 0.066], [4.375, 8.458, 1.094], [3.608, 0.001, 6.493], [10.298, 6.339, 8.436], [0.575, 8.758, 5.775], [4.985, 6.23, 9.595], [6.309, 9.347, 9.53], [0.946, 0.836, 6.758], [10.121, 3.392, 1.75], [2.754, 2.608, 0.117], [7.51, 2.396, 1.797], [7.265, 9.855, 4.781], [6.319, 1.279, 8.268], [3.448, 1.368, 2.62], [4.557, 0.475, 0.24], [1.688, 0.048, 0.996], [9.521, 10.578, 4.142], [9.009, 3.744, 9.743], [10.248, 8.309, 3.453], [3.586, 8.852, 8.616], [6.704, 4.242, 8.993], [9.229, 5.243, 4.428], [8.543, 9.826, 6.962], [3.285, 2.364, 5.106], [8.335, 0.704, 9.77], [0.752, 3.234, 4.807], [7.366, 7.62, 0.949], [9.004, 1.577, 6.882], [9.75, 8.694, 1.0], [4.133, 2.424, 8.454], [8.048, 5.279, 1.7], [2.509, 6.172, 8.43], [5.938, 9.786, 7.002], [0.148, 1.46, 9.791], [7.919, 7.53, 3.594], [0.569, 9.376, 8.543], [2.208, 3.883, 2.591], [5.019, 3.951, 0.136], [2.576, 0.568, 8.724], [9.144, 0.442, 1.614], [2.909, 5.585, 0.651], [6.15, 2.767, 6.38], [6.143, 1.376, 4.309], [4.618, 4.705, 7.615], [6.783, 4.413, 4.123], [7.462, 6.565, 8.989], [4.879, 3.492, 2.702], [5.463, 6.151, 1.859], [3.089, 7.899, 5.994], [1.242, 4.343, 9.739]], "Zr": [[3.777, 5.283, 2.639], [6.586, 5.567, 0.247], [7.084, 0.888, 6.324], [0.251, 10.132, 2.44]]}}, "run_times": ["melt and quench on the learned potential PET-MAD-S 1.6 (with VASP's single points, to correct its pressure), 6 runs (99 to 102 atoms): 5,128 to 9,338 s each on 4 vCPUs (AMD EPYC, Intel Xeon).", "r²SCAN+rVV10 relaxation in VASP, 6 runs (99 to 102 atoms): 317 to 631 s each on 16 vCPUs (AMD EPYC, Intel Xeon).", "r²SCAN response to a field in VASP, 4 runs (99 to 102 atoms): 836 to 2,712 s each on 16 vCPUs (AMD EPYC, Intel Xeon).", "r²SCAN+rVV10 force constants in VASP, 4 runs (99 to 102 atoms): 534 to 753 s each on 16 vCPUs (AMD EPYC, Intel Xeon).", "r²SCAN+rVV10 elastic constants in VASP, 6 runs (99 to 102 atoms): 989 to 1,462 s each on 16 vCPUs (AMD EPYC).", "HSE06 levels in VASP, 4 runs (99 to 102 atoms): 251 to 287 s each on 16 vCPUs (AMD EPYC, Intel Xeon).", "r²SCAN optical spectrum in VASP, 4 runs (99 to 102 atoms): 647 to 1,034 s each on 16 vCPUs (AMD EPYC)."]}